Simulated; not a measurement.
{"material": "amorphous W₇₀Si₃₀", "nominal_atomic_percent": {"Si": 30, "W": 70}, "how_its_cells_were_made": "The learned potential PET-MAD-S 1.6 cooled 6 melts of about 100 atoms (starting temperature 3000 to 3200 K) at 33 to 35 K/ps, with its pressure corrected to DFT's, to 45% of their starting temperature, and then to 300 K in a few ps. VASP, in r²SCAN at one k-point, without spin, then relaxed each glass's atoms and volume at 0 K. So fast a quench leaves more disorder than a real glass has, and the composition may really crystallise or unmix.", "cell": "Number 5 of 5. One cell's values scatter about the glass's.", "atoms_in_the_cell": {"Si": 30, "W": 70}, "structure": {"method": "A learned potential's quench, relaxed in r²SCAN by VASP.", "cubic_cell_side_angstrom": 11.49, "positions_angstrom": {"Si": [[9.62, 7.57, 1.42], [1.69, 7.76, 7.05], [11.35, 4.3, 9.4], [4.8, 4.56, 6.24], [2.77, 3.54, 9.08], [5.25, 0.33, 11.15], [9.04, 10.48, 2.81], [10.81, 9.69, 10.88], [6.82, 3.6, 4.28], [6.63, 10.69, 2.02], [1.48, 5.05, 1.1], [8.52, 4.51, 9.88], [8.33, 3.66, 0.91], [0.92, 7.77, 0.35], [6.29, 4.74, 10.93], [8.86, 9.38, 6.31], [5.43, 8.13, 5.27], [0.33, 10.07, 4.19], [2.85, 7.97, 9.48], [4.66, 10.61, 3.73], [5.01, 10.84, 6.25], [2.59, 0.98, 0.66], [10.68, 4.17, 3.0], [9.36, 0.13, 10.23], [8.44, 2.31, 5.82], [10.58, 2.59, 1.17], [5.25, 1.33, 8.78], [5.78, 6.5, 7.19], [7.42, 8.55, 9.78], [1.48, 2.3, 3.91]], "W": [[8.86, 2.5, 3.31], [0.66, 5.37, 7.01], [8.02, 6.65, 11.29], [3.53, 7.71, 0.35], [11.24, 9.58, 1.83], [5.88, 5.9, 4.11], [7.93, 6.5, 8.34], [3.36, 5.79, 8.06], [1.23, 3.0, 11.09], [4.6, 9.88, 9.71], [2.87, 3.11, 1.96], [2.5, 3.46, 6.27], [3.24, 6.49, 5.27], [1.47, 5.97, 10.11], [6.61, 9.0, 7.44], [9.92, 2.45, 10.18], [4.85, 1.16, 2.04], [5.85, 3.71, 1.83], [5.38, 4.09, 8.74], [0.0, 6.5, 2.53], [0.19, 11.37, 9.1], [4.05, 10.25, 1.22], [10.07, 5.52, 4.99], [5.61, 2.12, 6.34], [8.33, 5.52, 2.74], [2.67, 9.68, 5.3], [2.71, 0.84, 9.77], [6.03, 8.86, 0.31], [6.93, 2.27, 10.76], [9.55, 0.04, 5.06], [8.54, 9.72, 0.4], [0.92, 0.61, 5.78], [7.85, 7.1, 5.47], [4.12, 8.39, 7.37], [4.29, 2.64, 11.03], [2.0, 11.41, 2.79], [2.12, 8.66, 2.61], [10.26, 6.49, 9.51], [9.39, 9.57, 8.75], [9.98, 1.04, 7.52], [7.71, 2.37, 8.29], [7.33, 4.59, 6.51], [6.66, 1.0, 4.03], [7.02, 11.05, 9.61], [10.42, 5.04, 0.4], [5.83, 6.29, 1.25], [0.11, 0.52, 0.28], [5.39, 7.01, 9.77], [11.01, 2.9, 5.38], [11.32, 9.76, 6.59], [3.51, 5.79, 2.51], [10.98, 0.8, 2.96], [7.42, 8.11, 2.61], [9.71, 4.06, 7.55], [10.29, 7.3, 6.95], [8.43, 0.98, 1.06], [2.25, 10.09, 8.04], [4.77, 8.29, 2.93], [3.62, 1.13, 4.68], [3.7, 5.13, 11.2], [3.11, 0.94, 7.27], [0.4, 8.44, 9.12], [4.2, 3.59, 4.06], [1.41, 4.83, 4.16], [1.89, 10.06, 11.1], [9.82, 8.27, 4.09], [7.12, 9.89, 4.55], [7.4, 0.09, 6.84], [0.81, 7.49, 4.8], [0.73, 2.41, 8.03]]}}, "density": {"method": "The volume that VASP's r²SCAN gave after the learned potential's quench.", "known_error": "Against 31 measured amorphous metals it was 3% high on average, and its root-mean-square error in a change was 9%.", "g_per_cm3": 15.0}, "resistivity": {"method": "Calculated by the Kubo–Greenwood formula, in r²SCAN without spin, by our plane-wave PAW DFT code, at 500 eV on a shifted 3×3×3 mesh. The formula's delta function is broadened to a half-width of 0.1 eV at 1/e of its height. The conductivity is averaged over the axes. The structure is VASP's relaxed one, with no thermal motion, so the temperature enters only by the Fermi function. Spin–orbit coupling, localisation beyond the cell, and a real sample's impurities, voids and surfaces are left out.", "known_error": "It narrowly missed our bar on 93 measured amorphous metals with under 40% of Mn, Fe and Co. It was about 10% low on average, and the root-mean-square error of the logarithm was 26% (32% among films), against 53% for one constant. By a split made afterwards, the 71 that are based on transition metals give 21% against 28%, with 83% of clearly different pairs in the right order, where our bar is 85%. All ten that measure over 300 µΩ cm came out at 0.4 to 0.7 of that. Only one of the 93 held nitrogen, and none was a boride or phosphide of an early transition metal.", "at_300_k_microohm_cm": 168.0, "at_other_broadenings_microohm_cm": {"0.05 eV": 168.0, "0.2 eV": 167.0, "0.4 eV": 158.0}, "notes_on_the_results": {"cautions": ["Among the checked alloys that were calculated at 100 to 200 µΩ cm, one constant did as well as this method (22%), so a small difference from another such alloy may not be real."]}}, "density_of_states": {"method": "Our sums over the same levels, in r²SCAN without spin, by our plane-wave PAW DFT code, each broadened by exp(−x²/s²) with s = 0.15 eV, and counting both spins.", "known_error": "It wasn't checked against measurements. A measured Sommerfeld coefficient is larger than the bare one, by the electrons' coupling to vibrations and spins.", "at_the_fermi_level_per_ev_and_atom": 0.53}, "run_times": ["r²SCAN ground state and Kubo–Greenwood sums in our DFT code (100 atoms): 150 s on 16 vCPUs (AMD EPYC)."]}